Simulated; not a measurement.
{"formula": "Hf2MnZn6", "space_group": "P-3m1", "property": "altermagnetism and spin splitting", "method": {"name": "r²SCAN", "program": "dft", "known_error": "Its classing of a given order agreed with a second analysis for all 137 antiferromagnets in our tests, so it is as sure as the calculated order and structure."}, "notes": ["The values leave out spin–orbit coupling.", "The remaining notes are on the crystal's structure and ground state.", "A non-collinear magnetic order, of which none was calculated, may be lower.", "r²SCAN can give a metal moments that are too large, or that the real one lacks, and can choose the wrong order."], "caution": "The crystal's structure or ground state is in some doubt; see the notes after the results.", "structure": {"cell": {"a": 5.41, "c": 5.572}, "sites": [["Hf", "2d", "1/3", "2/3", 0.1297], ["Mn", "1a", 0, 0, 0], ["Zn", "6i", 0.1782, 0.8218, 0.6692]], "relaxed_in": "r²SCAN", "starting_structure": "a calculated one from the Alexandria database"}, "values": {"is_altermagnet": false, "largest_spin_moment_within_a_sphere_μB": 3.47}, "ground_state": {"method": "r²SCAN", "program": "dft", "energy_above_hull_meV_per_atom": 47, "magnetic_order": "antiferromagnetic"}, "notes_on_the_results": {"notes": ["In the calculated order, spins are opposed in 2/3 of the Mn–Mn pairs at 5.41 Å and in all at 5.57 Å. The real crystal's pattern can be another.", "It isn't an altermagnet, since a translation takes one spin's atoms to the other's, which makes the two spins' bands the same at every k-point. None of the orders that were searched is one.", "The remaining notes are on the crystal's structure and ground state.", "In its magnetic order, a distortion strains the crystal by up to 0.5% and shifts atoms by up to 0.01 Å, which is averaged out in the structure that is given."]}}